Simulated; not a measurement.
{"film": "amorphous Ga₂O₃", "defect": "one added H", "method": "Plane-wave PAW DFT in VASP 6.6.1, with the potentials In_d, Ga_d_GW, Zn, O and H, at 450 eV, in a periodic amorphous cell of about 72 metal atoms, made self-consistent at the one k-point (¼, ¼, ¼). Each run begins with a rough one in PBEsol, which in a charged cell gives a BRMIX warning, as it starts from neutral atoms. Every run is a single point at a structure that r²SCAN relaxed in our DFT code, in a cell that a learned potential had quenched. A defect's structure is a minimum from a search about one site. It needn't be the lowest there, nor its charge the stable one. The cell has one defect for about 100 O, and a uniform background cancels any charge. Its O are matched to the perfect film's by the least movement, which also names any vacant site, and a distance from the defect is from the nearest of that site and its H. The O K edge is the absorption of X-rays by one O's 1s electron, in the dipole approximation, as the mean of three polarisations. The cell is made self-consistent, without spin, with a whole 1s electron or half of one taken from that O and from the cell, in the meta-GGA r²SCAN or LAK. With that density held, the empty levels are found at four special k-points. A line's energy is its level, plus the cost in total energy of the whole hole in the same functional, plus one constant for each method, which puts crystalline ZnO's highest peak at 537.6 eV, the median of seven published spectra, which span 1.1 eV. Lines are Gaussians, 1 eV wide at half height, and there are no vibrations or excitations of a second electron. Everything is for 528 to 548 eV. The edge is where the cross-section first reaches 0.25 Mb, the mean energy is weighted by it, and a peak is a maximum that stands out by 3% of the highest. An initial-state shift is the depth of r²SCAN's 1s level with no hole, less the mean in the perfect cell. For that, the levels of the half of the atoms that lie furthest from the defect are aligned with the perfect cell's. The O is the hydroxyl's, or at a vacancy the one within 4 Å whose level the vacancy changes most, up or down. It's compared with the O at the same site of the perfect film. A film's spectrum would be the mean over all its O. The initial-state shifts aren't corrected for the charged defect's periodic images or background. In, Ga and Zn count as bonded to O within 2.65, 2.35 and 2.5 Å, and to H within 2.45, 2.2 and 2.25, and H to O within 1.3.", "film's_making": "The film is modelled by 8 cubic, periodic and stoichiometric cells of 180 atoms, with no surface and no hydrogen of their own. A learned potential cooled each from a melt, at 10 K/ps from 1,900 to 700 K, at no pressure. r²SCAN relaxed the cells to zero pressure, though a cube keeps a shear stress of about 1 GPa, and aged them: it put a vacancy (neutral, and +2) or a proton at each O, or a hydride beside each metal atom, relaxed, undid that and relaxed again, and kept any form that was over 0.04 eV lower with no O–O or metal–metal bond. A wider search can still find lower ones. A sputtered or ALD film isn't made so, and its structure may differ.", "known_errors": "At three sites in r²SCAN with a whole hole, a 3×3×3 mesh in place of the four k-points changed the cross-section by 1% on average, and moved the edge and peaks by at most 0.1 eV, though a faint peak can come or go. No larger cell was tried, and no second code has repeated a spectrum.", "lab_check": "Six measured peaks of crystalline β-Ga₂O₃, In₂O₃ and Mg(OH)₂ were compared with our nearest ones. On the scale that we had fixed beforehand, from the highest peaks of ZnO and MgO, r²SCAN's with a whole hole were 1.0 eV off on average, or 30% of the peaks' spacing, which misses our bar of 15%. That matched different peaks of MgO, so after seeing the spectra we set the scale here on ZnO alone. On it the miss is 0.5 eV (15%) with a whole hole in either functional, which is no fresh test. Half a hole does as well on the oxides, but gives no separate first peak in the hydroxide. The heights weren't checked, and we found no measured spectrum of a film like these or of a defect.", "series": "O K edges: added H atoms in amorphous Ga₂O₃", "cell": {"name": "cell 1, site 178", "atoms_with_no_defect": "Ga72 O108", "side_Å": 12.95, "film's_density_g/cm³": 5.26}, "charge": "+1", "hydrogen_is": "a hydroxyl", "atoms_within_4_Å_of_the_defect_or_described_below,_by_their_numbers_in_this_cell,_xyz_in_Å": "H 180: 0.00 0.00 0.00; O 94: -0.76 -0.49 0.36; O 122: 2.09 -0.17 0.66; Ga 58: -2.07 0.81 1.15; Ga 6: -2.03 -1.06 -1.17; Ga 26: 1.24 -1.73 1.52; O 141: -0.41 1.61 -2.15; O 102: 1.63 -0.79 -2.03; O 95: -0.80 -2.43 -1.66; O 178: -3.02 0.34 -0.43; O 116: -1.62 2.55 0.65; Ga 13: 3.04 -0.11 -0.96; O 114: -1.38 0.55 2.94; O 148: 1.48 -2.95 0.03; Ga 12: 1.05 -2.60 -1.75; O 127: 1.26 -0.58 3.05; Ga 24: 2.43 0.81 2.30; O 153: 2.62 1.76 -1.60; Ga 17: -1.61 2.97 -1.26; Ga 23: 1.30 2.11 -2.82; Ga 0: -1.02 0.61 -3.60; O 137: -2.41 -0.50 -2.99; O 157: -3.02 -2.50 -0.48; O 123: 1.23 2.03 3.19", "O": "atom 94", "is": "a hydroxyl's O", "neighbours_(and_how_many_O_each_metal_has)": "Ga at 2.01 Å (5 O), Ga at 2.07 Å (5 O); H at 0.974 Å", "from_the_defect_Å": 0.97, "in_the_perfect_film": "Ga at 1.90 Å (5 O), Ga at 1.93 Å (5 O), Ga at 2.00 Å (5 O)", "moved_from_there_Å": 0.31, "initial-state_shift_in_r²SCAN_eV": 0.77, "of_which_the_change_from_the_perfect_film_eV": 0.98, "absorption_in_the_perfect_film": {"cross-section_in_Mb_at_every_0.5_eV_from_528_eV": {"r²SCAN, whole hole": "0.00 0.00 0.00 0.00 0.00 0.00 0.00 0.02 0.10 0.29 0.56 0.96 1.27 1.25 0.99 0.78 0.71 0.72 0.70 0.71 0.81 0.88 0.83 0.67 0.53 0.49 0.45 0.41 0.44 0.49 0.43 0.35 0.30 0.29 0.31 0.34 0.37 0.41 0.44 0.43 0.40", "r²SCAN, half a hole": "0.00 0.00 0.00 0.00 0.00 0.00 0.01 0.05 0.12 0.22 0.36 0.59 0.96 1.32 1.26 0.97 0.84 0.84 0.77 0.78 0.95 1.10 1.05 0.88 0.78 0.69 0.57 0.59 0.67 0.64 0.50 0.40 0.36 0.37 0.38 0.40 0.44 0.48 0.50 0.48 0.45", "LAK, whole hole": "0.00 0.00 0.00 0.00 0.00 0.00 0.01 0.03 0.12 0.31 0.59 0.99 1.29 1.29 1.04 0.75 0.63 0.65 0.65 0.69 0.79 0.84 0.76 0.60 0.48 0.46 0.42 0.39 0.42 0.47 0.44 0.37 0.30 0.29 0.32 0.35 0.38 0.40 0.43 0.43 0.38"}, "peaks_in_eV_(and_Mb)": {"r²SCAN, whole hole": "534.2 (1.30), 538.6 (0.88), 542.5 (0.49), 547.1 (0.44)", "r²SCAN, half a hole": "534.7 (1.35), 538.6 (1.11), 542.1 (0.68), 546.9 (0.50)", "LAK, whole hole": "534.2 (1.33), 538.4 (0.84), 542.6 (0.47), 547.2 (0.43)"}, "edge_eV": {"r²SCAN, whole hole": 532.42, "r²SCAN, half a hole": 532.65, "LAK, whole hole": 532.36}, "mean_energy_eV": {"r²SCAN, whole hole": 538.69, "r²SCAN, half a hole": 539.11, "LAK, whole hole": 538.64}}, "absorption_with_the_defect": {"cross-section_in_Mb_at_every_0.5_eV_from_528_eV": {"r²SCAN, whole hole": "0.00 0.00 0.00 0.00 0.00 0.00 0.00 0.00 0.00 0.01 0.05 0.14 0.34 0.69 1.12 1.51 1.84 1.60 1.04 0.87 0.78 0.60 0.57 0.60 0.62 0.65 0.62 0.57 0.54 0.50 0.44 0.46 0.49 0.48 0.44 0.39 0.37 0.38 0.39 0.36 0.33", "r²SCAN, half a hole": "0.00 0.00 0.00 0.00 0.00 0.00 0.00 0.00 0.00 0.01 0.05 0.12 0.24 0.45 0.72 1.01 1.15 1.14 1.06 1.11 1.15 1.00 0.92 0.89 0.88 0.84 0.81 0.79 0.74 0.64 0.61 0.65 0.66 0.59 0.50 0.47 0.49 0.51 0.47 0.42 0.40", "LAK, whole hole": "0.00 0.00 0.00 0.00 0.00 0.00 0.00 0.00 0.00 0.01 0.06 0.16 0.36 0.74 1.25 1.75 1.85 1.30 0.88 0.85 0.75 0.57 0.53 0.55 0.59 0.61 0.58 0.55 0.53 0.49 0.44 0.44 0.49 0.51 0.47 0.38 0.35 0.37 0.39 0.36 0.32"}, "peaks_in_eV_(and_Mb)": {"r²SCAN, whole hole": "536.1 (1.85), 540.5 (0.66)", "r²SCAN, half a hole": "536.2 (1.16), 537.8 (1.17), 543.8 (0.66), 546.4 (0.51)", "LAK, whole hole": "535.8 (1.90), 540.5 (0.61), 544.4 (0.51)"}, "edge_eV": {"r²SCAN, whole hole": 533.82, "r²SCAN, half a hole": 534.02, "LAK, whole hole": 533.77}, "mean_energy_eV": {"r²SCAN, whole hole": 539.29, "r²SCAN, half a hole": 540.06, "LAK, whole hole": 539.23}}, "change_from_the_perfect_film_eV": {"edge": {"r²SCAN, whole hole": 1.4, "r²SCAN, half a hole": 1.37, "LAK, whole hole": 1.41}, "mean energy": {"r²SCAN, whole hole": 0.6, "r²SCAN, half a hole": 0.95, "LAK, whole hole": 0.6}}, "run_times": ["r²SCAN ground state, with core levels and field gradients, in VASP, 2 runs (180 to 181 atoms): 409 to 492 s each on 16 vCPUs (AMD EPYC).", "r²SCAN single point with a core hole, and its absorption at that density, in VASP, 2 runs (180 to 181 atoms): 1,928 to 2,189 s each on 16 vCPUs (AMD EPYC, Intel Xeon).", "r²SCAN single point with half a core hole, and its absorption at that density, in VASP, 2 runs (180 to 181 atoms): 2,008 to 2,011 s each on 16 vCPUs (AMD EPYC, Intel Xeon).", "LAK single point with a core hole, and its absorption at that density, in VASP, 2 runs (180 to 181 atoms): 1,789 to 1,957 s each on 16 vCPUs (AMD EPYC).", "LAK ground state, with core levels and field gradients, in VASP, 2 runs (180 to 181 atoms): 582 to 771 s each on 16 vCPUs (AMD EPYC, Intel Xeon)."]}